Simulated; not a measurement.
{"material": "amorphous Nb₆₇Ta₁₄Ga₁₀Ti₉ oxide", "family": "optical oxide films and glasses", "design": {"base": "Nb", "second": "Ti", "second_percent": 9, "third": "Ga", "third_percent": 10, "fourth": "Ta", "fourth_percent": 14}, "nominal_atomic_percent": {"Ga": 2.98, "Nb": 19.97, "O": 70.19, "Ta": 4.17, "Ti": 2.68}, "method": "One cell of this glass, which learned potentials quenched from the melt and DFT then relaxed. One cell's values scatter about the glass's. Springs kept the hot anions from pairing. So fast a quench leaves more disorder than a real glass has, and the composition may really crystallise or unmix. VASP then calculated the cells in r²SCAN+rVV10 at one k-point, without spin. A cell counts as relaxed if no force is over 0.15 eV/Å. A learned potential proposes how the ions follow a strain or a field, and directions in which it slides are pinned. That can leave one cell's modulus a fifth too high. The moduli are Voigt's averages, an upper bound. Neighbours are counted within 1.32 times the cation's usual distance to its three nearest anions, and their means are over the cations. The mean bond length averages each kind of bond's median. The formation energy is from the elements' crystals and molecules, whose runs had their own cutoff and k-meshes, with no correction. The electrons' responses are plain r²SCAN's. The spectrum is of independent electrons on a finer mesh, with the empty bands raised by HSE06's shift. Tauc's line is fitted where α is 30,000 to 200,000 per cm, and no gap is given where it ends well below the cells' lowest transitions. The index is at 633 nm, from ε∞ in a finite field, with that spectrum's dispersion.", "check_against_measurements": {"summary": "Against measurements on dense films and bulk glasses of oxides and oxynitrides, this method's mean error, and its root-mean-square error in a change, were: density 1% low and 5% (45 cases); Young's modulus 18% low and 21% (29 cases); index 1% high and 3% (34 cases); dielectric constant κ 3% low and 37% (76 cases); Tauc gap 13% low and 23% (31 cases, and 1 with no value). Over amorphous materials of all sorts, they were 1% high and 2% for 50 bond lengths, and 1% high and 13% for 53 coordination numbers. No formation energy or thermal conductivity was compared.", "properties": {"density": {"bar": "met", "least_change_taken_as_resolved": "12%"}, "Young's modulus": {"bar": "missed, with an error in a change of 21% (23% among films), against a bar of 11% and 64% for predicting no change", "least_change_taken_as_resolved": "26%"}, "refractive index": {"bar": "missed, with an error in a change of 4.1% among films, against a bar of 3.5% and 19% for predicting no change", "least_change_taken_as_resolved": "7%"}, "dielectric constant κ": {"bar": "missed, with an error in a change of 37% (45% among films), against a bar of 15% and 90% for predicting no change", "least_change_taken_as_resolved": "57%"}, "Tauc gap": {"bar": "missed, with an error in a change of 23%, against a bar of 9% and 39% for predicting no change", "least_change_taken_as_resolved": "26%"}, "mean bond length": {"bar": "missed, with an error in a change of 2.7% among films, against a bar of 2% and 22% for predicting no change", "least_change_taken_as_resolved": "4%"}, "mean coordination number": {"bar": "missed, with an error in a change of 13% (15% among films), against a bar of 10% and 69% for predicting no change", "least_change_taken_as_resolved": "17%"}}}, "atoms_in_the_cell": {"Ga": 3, "Nb": 20, "O": 71, "Ta": 5, "Ti": 2}, "density_g_per_cm3": 4.969, "youngs_modulus_gpa": 74.187, "mean_coordination": 5.6, "mean_bond_length_angstrom": 1.958, "formation_energy_ev_per_atom": -2.821, "bulk_modulus_gpa": 53.029, "shear_modulus_gpa": 29.28, "failures": [], "structure_from_the_learned_potential": {"cubic_cell_side_angstrom": 11.292, "positions_angstrom": {"Ga": [[1.822, 4.797, 10.38], [2.713, 1.884, 5.93], [3.931, 1.207, 3.4]], "Nb": [[4.683, 11.021, 9.119], [8.287, 4.639, 0.861], [5.96, 3.916, 2.951], [8.047, 8.328, 4.789], [9.405, 5.604, 3.707], [5.42, 8.407, 6.574], [10.348, 5.786, 9.463], [0.473, 8.358, 3.578], [3.96, 8.962, 3.682], [3.875, 5.208, 5.835], [8.032, 1.1, 8.787], [5.556, 3.284, 7.76], [0.752, 9.451, 0.07], [9.774, 10.491, 7.212], [6.656, 10.46, 2.823], [6.627, 7.74, 0.524], [4.561, 4.724, 11.096], [9.013, 11.119, 0.539], [1.945, 9.923, 6.758], [11.134, 3.323, 1.289]], "O": [[5.329, 4.625, 4.464], [4.266, 0.906, 5.251], [2.747, 4.786, 4.289], [3.5, 5.795, 9.684], [10.414, 4.56, 7.945], [3.285, 1.319, 1.691], [7.876, 4.307, 3.06], [9.869, 0.938, 7.841], [6.433, 4.159, 0.803], [7.701, 0.268, 7.005], [1.705, 3.458, 8.907], [8.762, 9.778, 8.577], [4.44, 9.285, 9.947], [9.946, 5.279, 1.923], [10.274, 0.126, 1.662], [0.861, 9.006, 5.254], [2.503, 5.83, 0.651], [2.257, 5.567, 6.783], [5.205, 6.608, 0.109], [7.936, 6.452, 4.668], [1.309, 6.796, 3.304], [5.417, 4.997, 7.121], [0.924, 5.943, 9.063], [1.716, 0.339, 6.137], [0.188, 9.87, 7.625], [1.289, 4.283, 2.341], [10.413, 10.0, 10.521], [9.278, 9.607, 5.588], [0.795, 2.073, 0.409], [3.105, 3.471, 11.141], [1.073, 3.127, 6.05], [5.045, 1.329, 7.833], [5.452, 10.238, 7.11], [3.735, 3.263, 6.703], [5.833, 9.033, 1.651], [8.127, 9.337, 3.125], [1.739, 10.952, 0.077], [1.981, 8.253, 10.602], [10.682, 4.78, 4.644], [6.605, 0.06, 9.522], [5.316, 3.845, 9.663], [3.952, 0.893, 10.309], [5.524, 2.173, 3.046], [7.66, 6.553, 1.46], [11.03, 2.58, 3.126], [9.468, 7.13, 8.514], [7.351, 7.668, 10.048], [6.814, 0.16, 4.445], [3.553, 9.292, 5.524], [4.432, 6.953, 5.603], [7.371, 0.282, 1.536], [3.067, 10.707, 8.107], [9.251, 3.022, 0.95], [0.065, 4.575, 11.051], [6.06, 8.808, 4.455], [5.022, 7.599, 8.163], [9.01, 1.094, 10.422], [4.636, 10.697, 3.073], [9.982, 7.543, 3.888], [4.358, 4.604, 1.961], [2.291, 9.357, 3.149], [0.163, 8.976, 1.774], [6.424, 2.565, 6.133], [7.374, 2.776, 8.554], [2.446, 8.207, 7.876], [7.259, 8.153, 6.566], [8.278, 9.263, 0.335], [2.385, 2.143, 4.064], [3.891, 7.225, 2.873], [8.75, 5.079, 10.438], [10.435, 7.39, 10.787]], "Ta": [[2.774, 5.698, 2.473], [0.972, 4.349, 7.523], [3.401, 7.73, 9.343], [6.034, 0.726, 6.093], [9.094, 8.449, 9.963]], "Ti": [[1.007, 3.406, 4.056], [2.59, 1.472, 0.169]]}}, "structure_relaxed_by_dft": {"cubic_cell_side_angstrom": 11.2, "positions_angstrom": {"Ga": [[1.74, 4.69, 10.238], [2.67, 1.811, 5.953], [3.841, 1.112, 3.403]], "Nb": [[4.813, 10.901, 9.165], [8.132, 4.788, 0.827], [5.87, 3.836, 2.904], [8.088, 8.316, 4.709], [9.321, 5.555, 3.71], [5.464, 8.327, 6.543], [10.211, 5.766, 9.303], [0.524, 8.348, 3.641], [4.008, 8.761, 3.779], [3.813, 5.169, 5.785], [8.114, 1.225, 8.667], [5.541, 3.275, 7.675], [0.708, 9.28, 0.062], [9.845, 10.485, 7.116], [6.573, 10.416, 2.764], [6.368, 7.881, 0.243], [4.466, 4.629, 11.0], [8.871, 11.151, 0.448], [2.006, 9.656, 6.901], [10.944, 3.255, 1.223]], "O": [[5.21, 4.536, 4.416], [4.248, 0.891, 5.259], [2.665, 4.707, 4.225], [3.399, 5.628, 9.504], [10.226, 4.499, 7.838], [3.101, 1.246, 1.716], [7.756, 4.333, 3.021], [9.99, 1.014, 7.731], [6.313, 4.152, 0.786], [7.779, 0.416, 6.91], [1.601, 3.354, 8.786], [8.742, 9.819, 8.436], [4.821, 9.079, 10.098], [9.776, 5.398, 1.893], [10.023, 0.208, 1.689], [0.955, 8.775, 5.394], [2.444, 5.702, 0.581], [2.157, 5.512, 6.649], [4.956, 6.618, 11.073], [7.833, 6.432, 4.582], [1.226, 6.753, 3.224], [5.34, 5.013, 7.064], [0.863, 5.862, 8.916], [1.823, 0.227, 6.385], [0.227, 9.686, 7.732], [1.19, 4.21, 2.289], [10.273, 9.972, 10.497], [9.347, 9.62, 5.471], [0.704, 2.012, 0.345], [3.034, 3.346, 11.005], [0.999, 2.991, 5.998], [5.039, 1.325, 7.844], [5.581, 10.157, 7.12], [3.693, 3.249, 6.65], [5.762, 8.966, 1.669], [8.075, 9.303, 3.045], [1.665, 10.806, 11.197], [2.114, 8.158, 10.625], [10.626, 4.728, 4.648], [6.751, 0.176, 9.492], [5.261, 3.754, 9.592], [4.055, 0.787, 10.402], [5.431, 2.085, 2.976], [7.375, 6.631, 1.198], [10.848, 2.525, 3.082], [9.437, 7.156, 8.345], [7.31, 7.613, 9.793], [6.773, 0.144, 4.423], [3.614, 9.222, 5.636], [4.399, 6.94, 5.462], [7.202, 0.343, 1.447], [3.234, 10.434, 8.288], [9.065, 3.109, 0.922], [11.177, 4.537, 10.924], [6.039, 8.741, 4.431], [5.042, 7.505, 8.105], [9.132, 1.243, 10.285], [4.564, 10.542, 3.109], [9.908, 7.493, 3.914], [4.262, 4.533, 1.931], [2.305, 9.247, 3.307], [0.212, 9.003, 1.824], [6.36, 2.564, 6.058], [7.398, 2.883, 8.432], [2.516, 8.059, 7.992], [7.318, 8.116, 6.491], [8.035, 9.3, 0.158], [2.288, 2.014, 4.078], [3.802, 7.122, 2.816], [8.606, 5.127, 10.291], [10.417, 7.438, 10.633]], "Ta": [[2.665, 5.6, 2.432], [0.88, 4.277, 7.404], [3.56, 7.575, 9.472], [6.014, 0.693, 6.076], [9.018, 8.465, 9.799]], "Ti": [[0.933, 3.319, 4.011], [2.517, 1.385, 0.152]]}}, "run_times": ["melt and quench on the learned potential PET-MAD-S 1.6 (with VASP's single points, to correct its pressure), 6 runs (97 to 104 atoms): 7,212 to 10,035 s each on 4 vCPUs (AMD EPYC).", "r²SCAN+rVV10 relaxation in VASP, 6 runs (97 to 104 atoms): 1,826 to 6,166 s each on 16 vCPUs (AMD EPYC).", "r²SCAN response to a field in VASP, 4 runs (97 to 101 atoms): 1,772 to 3,646 s each on 16 vCPUs (AMD EPYC, Intel Xeon).", "r²SCAN response to a field in VASP (again, by damped steps, as the Born charges had missed their sum rule), 3 runs (97 atoms): 3,433 to 6,212 s each on 16 vCPUs (AMD EPYC, Intel Xeon).", "r²SCAN+rVV10 force constants in VASP, 4 runs (97 to 101 atoms): 1,292 to 2,067 s each on 16 vCPUs (AMD EPYC, Intel Xeon).", "r²SCAN+rVV10 elastic constants in VASP, 5 runs (97 to 104 atoms): 2,087 to 3,314 s each on 16 vCPUs (AMD EPYC, Intel Xeon).", "HSE06 levels in VASP, 4 runs (97 to 101 atoms): 262 to 515 s each on 16 vCPUs (AMD EPYC, Intel Xeon).", "r²SCAN optical spectrum in VASP, 4 runs (97 to 101 atoms): 1,072 to 1,886 s each on 16 vCPUs (AMD EPYC).", "r²SCAN+rVV10 elastic constants in VASP, with no result: 2,626 s on 16 vCPUs (AMD EPYC)."]}